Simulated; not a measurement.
{"formula": "TlPuBr4", "space_group": "C2/m", "property": "relaxed structure and formation energy", "method": {"name": "r²SCAN+rVV10", "program": "dft", "known_error": "On compounds of Pa to Cm in our tests, with or without rVV10, it missed over 50 measured formation enthalpies by 0.07 to 0.08 eV per atom and 147 volumes by 2.2% on average."}, "notes": ["A learned potential took the relaxation's first steps, and DFT finished it. No distortion of lower symmetry was looked for, except any that an order of spins or orbitals brings, so the crystal may be unstable against one.", "The values with spin–orbit coupling rest on a further run, with no atom moved and the spins started along c. All the others leave it out. With Pa to Cm we haven't tested the coupling's effect on the formation energy against measurement, and it can differ much between functionals and between programs.", "The hull is built from a list of measured and predicted phases of these elements, in the same method. Most of those were relaxed by a learned potential and then loosely by DFT, which in a few left the potential's cell as it was.", "In our tests the cohesive energies of Th to Cm missed by up to 1 eV per atom.", "Without spin–orbit coupling, which lowers free atoms of Tl, Pb, Bi and Po, the cohesive energy is too high.", "The density takes Pu's mass number as 244.", "A label such as Br1 counts that element's sites, in the structure's order.", "Our list of phases has no other structure of this formula, so none was compared.", "A partly filled 5f shell has several states in r²SCAN, and a calculation can end in one that is up to 0.1 eV per atom above the lowest, with another gap and another ranking of the magnetic orders.", "The moments on plutonium are the spins alone, without the orbital moment, which opposes the spin and is usually as large or larger. The real moments on plutonium, and their order, may be quite different, or they may vanish. With five 5f electrons plutonium's real moment is about 1 μB at most, and with six it is zero, so a larger spin here doesn't mean a larger real moment.", "Plutonium has no stable isotope, so this crystal is radioactive.", "With spin–orbit coupling a gap in r²SCAN+rVV10 is usually too narrow, so it needn't be nearer the real one than the gap without.", "r²SCAN+rVV10 can choose the wrong magnetic order, or give one to a crystal that really has none."], "caution": "Some of these results are doubtful; see the notes after them.", "values": {"formation_energy_eV_per_atom": -1.563, "energy_above_hull_meV_per_atom": 75, "cohesive_energy_eV_per_atom": 3.56, "band_gap_eV": 0.89, "gap_is_direct": true, "least_direct_gap_eV": 0.89, "density_g_per_cm3": 5.94, "volume_Å3_per_atom": 35.77, "magnetic_order": "ferromagnetic", "kind_of_order_is_decided_in_this_method": false, "net_moment_μB_per_formula_unit": 5.0, "formation_energy_with_spin_orbit_eV_per_atom": -1.513, "band_gap_with_spin_orbit_eV": 0.71, "dimensions_of_bonding": 2, "is_polar": false, "nearest_neighbours_Å": {"Pu–Br": 2.82, "Tl–Br": 3.31}, "neighbours": {"Tl": "6 Br (4 at 3.31 and 2 at 3.35 Å)", "Pu": "6 Br (2 at 2.82 and 4 at 2.92 Å) [PuBr₆ octahedron, angles 80 to 100°]", "Br1": "2 Pu at 2.92 Å (100° apart) and 1 Tl at 3.35 Å", "Br2": "1 Pu at 2.82 Å and 2 Tl at 3.31 Å"}, "lowest_mixture_of_other_formulas": [{"formula": "Tl2PuBr5", "space_group": "Pnma", "share_of_atoms": 0.667, "formation_energy_eV_per_atom": -1.49, "structure_is_from": "Alexandria"}, {"formula": "PuBr3", "space_group": "C2/m", "share_of_atoms": 0.333, "formation_energy_eV_per_atom": -1.936, "structure_is_from": "the Materials Project"}], "energy_above_that_mixture_meV_per_atom": 75}, "structure": {"cell": {"a": 11.842, "b": 4.483, "c": 8.395, "beta": 105.65}, "sites": [["Tl", "2a", 0, 0, 0], ["Pu", "2d", 0, 0.5, 0.5], ["Br", "4i", 0.127, 0, 0.4075], ["Br", "4i", 0.3612, 0, 0.1686]], "relaxed_in": "r²SCAN+rVV10", "before_relaxation": {"source": "a calculated one from the Alexandria database", "space_group": "C2/m", "cell": {"a": 13.258, "b": 4.416, "c": 8.478, "beta": 103.55}, "sites": [["Tl", "2a", 0, 0, 0], ["Pu", "2d", 0, 0.5, 0.5], ["Br", "4i", 0.1192, 0, 0.4074], ["Br", "4i", 0.3768, 0, 0.179]]}}, "notes_on_the_results": {"notes": ["The lowest orders that were compared lie within 1 meV per magnetic atom of each other, so in this method the crystal would order only below about 10 K, if at all, unless other pairs of spins couple more strongly.", "Through its 6 Br, Tl shares edges with 2 Tl and 4 Pu. Through its 6 Br, Pu shares edges with 4 Tl and 2 Pu.", "The strongest bonds, judged by their lengths, form layers, and the shortest contact between those is Br–Br at 3.67 Å.", "The formation energy is relative to hcp Tl, distorted δ-Pu (not its usual form, antiferromagnetic in r²SCAN+rVV10, unlike the real metal) and solid Br₂.", "The magnetic order is undecided, since the lowest states are too close to rank with confidence.", "The gap depends on the order: in r²SCAN+rVV10 and on the same k-points, another state, with opposed spins and no net moment, has a gap that is 0.18 eV wider.", "The band gap is direct, at a point near k = (0, 0.48, 0). Both edges of the gap belong to the majority spin. The valence bands are as high at the zone-boundary point k = (0.5, 0.5, 0), to within 0.01 eV. r²SCAN puts the filled 5f levels of plutonium too high and the empty ones too low, so the real gap may be much wider than r²SCAN's, as it was by 1.5 to 2 eV in our tests of three dioxides. Here k is in the reciprocal axes of the conventional cell.", "Spin–orbit coupling changes the gap by at most a third, and on average narrows the direct gaps by under a third of the least one, so the bands are taken not to be inverted by it."]}, "run_times": {"relaxation_and_ground_state": ["The learned potential PET-OMat, first guess at the structure, which DFT may not use (6 atoms): 7 s on 4 vCPUs (AMD EPYC).", "r²SCAN+rVV10 single point, 9 runs (6 atoms, spin-polarised): from 36 s (120 k-points, light settings) to 76 s (108 k-points, light settings) on 4 vCPUs (Intel Xeon), summing to 8.1 min.", "r²SCAN+rVV10 single point, 9 runs (spin-polarised): from 11 s (12 atoms, 49 k-points, light settings) to 44 s (6 atoms, 240 k-points) on 16 vCPUs, summing to 3.8 min.", "r²SCAN+rVV10 relaxation, 5 runs (spin-polarised): from 34 s (6 atoms, 240 k-points, 2 steps) to 7.0 min (12 atoms, 120 k-points, 2 steps) on 16 vCPUs, summing to 13 min.", "r²SCAN+rVV10 single point with band energies, 2 runs (6 atoms, 240 k-points, spin-polarised): 36 s (bands at 30 k-points) and 43 s (bands at 165 k-points) on 16 vCPUs (Intel Xeon).", "r²SCAN+rVV10 single point with band energies (6 atoms, 60 k-points, bands at 15 k-points, spin-polarised): 38 s on 4 vCPUs (AMD EPYC).", "r²SCAN+rVV10+SOC single point with band energies, 2 runs (6 atoms, 60 k-points): 1.7 min (with a search for the band edges over many further k-points) and 2.8 min (bands at 15 k-points) on 16 vCPUs.", "Together these used 6.6 vCPU-hours."]}}